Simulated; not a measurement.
{"property": "core-level binding energies and their shifts (XPS)", "surface": "Si(111), with one H on each top Si atom", "species": "RuO4 (ruthenium tetroxide), after a reaction on the surface. It is split into Ru (bonded to the surface's Si), 2 × OH (with H from the slab, bonded to the surface's Si) and 2 × O (bonded to the surface's Si). Within the adsorbate 4 Ru–O bonds opened. Within the slab 2 Si–Si and 2 Si–H bonds opened.", "structure_from": "r²SCAN+rVV10 in our DFT code relaxed it, after a search with a learned potential. That search was for the whole adsorbate and met this product on the way, so other products may lie lower, and the barrier to it wasn't calculated. In that functional it lies at -5.27 eV from the clean slab and the free adsorbate.", "series": ["Core levels of the products of the adsorption of RuO4 on H-ended Si, changing the face", "Core levels of the products of the adsorption of RuO4 on Si(111), changing how the surface is ended"], "slab": "The slab was cut from the bulk crystal, with 3 bilayers and an H-capped back. The lowest bilayer and its H are held. Here its cell has 54 Si, 18 H, Ru and 4 O in all, on 1.15 nm², which makes 0.87 of the added species per nm².", "definition": "A binding energy is the energy that takes one electron out of that atom's core shell, with the other electrons relaxed and the nuclei held, as in the main line of an X-ray photoelectron spectrum (XPS). It counts from the clean face's vacuum level, with the substrate's own lines held where they are on the clean face, as spectra are aligned in practice. A measured spectrum counts from the sample's Fermi level, and so lies several eV lower, so it's the distances between the lines here, the substrate's included, that compare with one. A shift is this line less the other, so that a positive one is a higher binding energy. Its initial-state part is the change in the depth of the shell's Kohn–Sham level without a hole, and its final-state part is the rest, which is negative where the hole is better screened. Satellites, multiplets and vibrations are left out.", "method": "Plane-wave PAW DFT in VASP 6.6.1, in r²SCAN, HSE06 and PBEsol, all on that one structure, with a cutoff of 450 eV, real-space projectors, Gaussian smearing of 0.05 eV, a shifted 2×2 mesh, and the Coulomb kernel cut off across the vacuum. The PAW files are Si_GW, H, Ru and O. Each energy is the difference of two self-consistent total energies, with and without the hole (ΔSCF). The hole is spherical and has no spin, and the rest of the core is frozen. The runs have no spin. The electron leaves the slab. Our own classical correction turns the thin slab, with a hole in every cell, into a thick solid with one hole. It treats the hole as a charge in a layered dielectric (after Komsa and Pasquarello, Phys. Rev. Lett. 110, 095505, 2013), whose permittivity is the slab's own answer to a field in r²SCAN. With a hole the bands' fillings are held, with few or no empty bands, so VASP's warnings of too few bands and of their order are expected. The energy is minimised until a step gains under 3 meV, or for at most 16 steps (twice, if those still gain over 30), in PBEsol from the ground state's orbitals, and then in each other functional from the last one's. That aims at the state which grows out of the ground state, though where the hole pulls an empty level down, electrons can drift into it. HSE06 took one point of that mesh, plus r²SCAN's change from there to the whole mesh. Charges are Bader's, from critic2, and count the hole's own. They're only a rough guide to a shift, since a hole makes its atom's basin swell, and the border between two atoms of one element moves easily. So a species' gain of Bader electrons overstates what the hole draws from the slab, most of all where its atom is bonded to the surface. A bond here is a distance within about 0.4 Å of the sum of two covalent radii.", "scale": "The calculation gives only differences, so each functional is made to match one measured line of each element, which no shift depends on: Ru 3d5/2 at 280 eV from the Fermi level in ruthenium (as given by the X-Ray Data Booklet), with HSE06 made to match r²SCAN on RuCp2 gas instead; O 1s at 539.9 eV in H2O gas (as given by Ozaki et al., 2016); Si 2p3/2 at 107.1 eV in SiH4 gas (our estimate from the 107.3 eV that Ozaki et al., 2016 give for Si 2p, which we take for the doublet's centre). ", "known_errors": "Our lab check was on bare and ended faces of Si, Ge, diamond and SiC, small organic molecules on Si and Ge, and bare III–V faces. r²SCAN missed 31 measured shifts between two lines of one element in one sample by 0.12 eV on average, or 25% of their mean size (HSE06 by 0.12 eV and PBEsol by 0.14 eV), and by 0.6 at most, and had the right sign in 24 of the 25 of 0.2 eV or more. It missed 6 distances between lines of unlike elements by 0.17 eV on average, or 0.06% (HSE06 by 0.16 eV and PBEsol by 0.24 eV), and by 0.3 at most. In a change of those from one species or surface to another it missed by 0.23 eV, or 25% of the changes' mean size. That met our own marks. It had no case like this one, with such a species on this sort of substrate, so these values' errors may be larger. A transition metal's own line in a compound is less sure: r²SCAN missed 6 measured shifts of Ti, Cr, Fe and Co between gases by 0.45 eV on average, or 18% (HSE06 by 0.30 eV). The scale of Ru is set in a metallic crystal, and carries over to other materials less well. On such scales r²SCAN's binding energies of gases were off from measurements by -0.1 to +0.1 eV for Sn, -1.2 to -0.3 eV for Ti, -1.1 to -0.3 eV for Cr, +0.3 to +0.4 eV for Fe and +0.2 to +0.9 eV for Co (at most 0.3%), and no other element was tested. A distance between such a line and another element's has that error too, and shifts between like compounds should be surer. On the molecules by which we chose the PAW files, r²SCAN's shifts differed on average from those of all-electron PySCF, whose whole core relaxes, by 0.34 eV for Ru (5%; 3 molecules; 0.07 eV in the final-state part alone), 0.03 eV for O (2%; 8 molecules; 0.05 eV in the final-state part alone) and 0.18 eV for Si (7%; 6 molecules; 0.11 eV in the final-state part alone). In tests on a few insulators and semiconductors, a line moved by 0.03 eV on average and 0.16 at most with the holes twice as far apart, at the same coverage (21 holes, in PBEsol); by 0.03 eV on average and 0.10 at most with a thicker slab (9 holes, in PBEsol); by 0.01 eV on average and 0.08 at most with a finer k-mesh (15 holes, in PBEsol); by 0.03 eV on average and 0.13 at most with a cutoff of 600 eV and exact projectors (9 holes, in r²SCAN). No shift of a surface species from a free molecule was checked against measurements, and such a one also has the error of the face's vacuum level. The lines are for this coverage, and include the field of the species in the other cells. In three PBEsol tests outside metals, a quarter of the coverage moved a line by 0.14 to 0.37 eV, or 14 to 27% of the species' change to the vacuum level. A line also depends on its structure: bonds 0.02 Å shorter moved one molecule's Hf 4f by 0.22 eV.", "substrate": {"about": "Its own lines are of a hole on one atom near the clean slab's middle, which is only 4 Å under its outermost atoms, moved by their initial-state shifts to the mean of that element's atoms there.", "binding_energy_eV": {"Si 2p3/2": {"r²SCAN": 103.99, "HSE06": 104.06, "PBEsol": 104.13}}, "electronic_permittivity_in_the_slab's_middle_in_r²SCAN": 11.9, "change_of_the_vacuum_level_from_the_clean_face's_in_r²SCAN_eV": -0.47}, "lines": [{"line": "Ru 3d5/2", "atom": "Ru1", "which_is": "Ru in H2O4Ru, bonded to 4 O, and to 3 Si of the surface", "atoms_like_it_with_itself": 1, "bond_lengths_ang": {"O": [2.19, 2.19, 2.22, 2.22], "surface Si": [2.39, 2.39, 2.49]}, "height_over_the_clean_face's_outermost_heavy_atom_ang": 1.2, "doubt": "Its energy was slow to settle, probably as electrons drifted into a level that the hole pulls down. So every functional's value may include some or all of that transfer, and a measured line may be split, or lie higher. ", "binding_energy_eV": {"r²SCAN": 283.39, "HSE06": 283.17, "PBEsol": 283.33}, "shifts": [{"from": "free RuO4's Ru bonded to 4 O", "eV": {"r²SCAN": -12.26, "HSE06": -13.04, "PBEsol": -11.51}, "initial-state_part_in_r²SCAN_eV": -8.99, "final-state_part_in_r²SCAN_eV": -3.27}], "in_r²SCAN": {"bader_charge_without_and_with_the_hole_e": [0.22, 0.3], "species'_gain_of_bader_electrons_with_the_hole": 0.7, "correction_for_the_hole's_images_already_included_eV": 2.29}}, {"line": "O 1s", "atom": "O2", "which_is": "O in H2O4Ru, bonded to Ru, and to 2 Si of the surface", "atoms_like_it_with_itself": 2, "bond_lengths_ang": {"Ru": [2.19], "surface Si": [1.68, 1.69]}, "height_over_the_clean_face's_outermost_heavy_atom_ang": 0.4, "doubt": "Its energy was slow to settle, probably as electrons drifted into a level that the hole pulls down. So every functional's value may include some or all of that transfer, and a measured line may be split, or lie higher. ", "binding_energy_eV": {"r²SCAN": 536.3, "HSE06": 536.18, "PBEsol": 536.41}, "shifts": [{"from": "free RuO4's O bonded to Ru", "eV": {"r²SCAN": -3.02, "HSE06": -3.2, "PBEsol": -3.01}, "initial-state_part_in_r²SCAN_eV": -1.54, "final-state_part_in_r²SCAN_eV": -1.48}], "in_r²SCAN": {"bader_charge_without_and_with_the_hole_e": [-1.58, -0.98], "species'_gain_of_bader_electrons_with_the_hole": 0.33, "correction_for_the_hole's_images_already_included_eV": 2.31}}, {"line": "O 1s", "atom": "O3", "which_is": "O in H2O4Ru, bonded to H and Ru, and to Si of the surface", "atoms_like_it_with_itself": 2, "bond_lengths_ang": {"H": [0.96], "Ru": [2.22], "surface Si": [1.72]}, "height_over_the_clean_face's_outermost_heavy_atom_ang": 1.8, "binding_energy_eV": {"r²SCAN": 537.52, "HSE06": 537.4, "PBEsol": 537.55}, "shifts": [{"from": "free RuO4's O bonded to Ru", "eV": {"r²SCAN": -1.8, "HSE06": -1.98, "PBEsol": -1.87}, "initial-state_part_in_r²SCAN_eV": -1.16, "final-state_part_in_r²SCAN_eV": -0.64}], "in_r²SCAN": {"bader_charge_without_and_with_the_hole_e": [-1.4, -0.86], "species'_gain_of_bader_electrons_with_the_hole": 0.3, "correction_for_the_hole's_images_already_included_eV": 2.5}}, {"line": "Si 2p3/2", "atom": "Si4", "which_is": "surface Si bonded to 2 Si, and to 2 O and Ru of the species", "atoms_like_it_with_itself": 2, "bond_lengths_ang": {"Si": [2.27, 2.27], "species O": [1.69, 1.72], "species Ru": [2.39]}, "height_over_the_clean_face's_outermost_heavy_atom_ang": 0.1, "binding_energy_eV": {"r²SCAN": 105.21, "HSE06": 105.23, "PBEsol": 105.23}, "shifts": [{"from": "the substrate's own line", "eV": {"r²SCAN": 1.22, "HSE06": 1.17, "PBEsol": 1.1}, "initial-state_part_in_r²SCAN_eV": 0.78, "final-state_part_in_r²SCAN_eV": 0.44}], "in_r²SCAN": {"bader_charge_without_and_with_the_hole_e": [1.01, 0.57], "correction_for_the_hole's_images_already_included_eV": 2.31}}, {"line": "Si 2p3/2", "atom": "Si5", "which_is": "surface Si bonded to 3 Si, and to O of the species", "atoms_like_it_with_itself": 2, "bond_lengths_ang": {"Si": [2.31, 2.31, 2.39], "species O": [1.68]}, "height_over_the_clean_face's_outermost_heavy_atom_ang": -0.7, "binding_energy_eV": {"r²SCAN": 104.83, "HSE06": 104.89, "PBEsol": 104.88}, "shifts": [{"from": "the substrate's own line", "eV": {"r²SCAN": 0.83, "HSE06": 0.83, "PBEsol": 0.75}, "initial-state_part_in_r²SCAN_eV": 0.59, "final-state_part_in_r²SCAN_eV": 0.24}], "in_r²SCAN": {"bader_charge_without_and_with_the_hole_e": [0.56, -0.44], "correction_for_the_hole's_images_already_included_eV": 2.26}}, {"line": "Si 2p3/2", "atom": "Si6", "which_is": "surface Si bonded to 4 Si, and to Ru of the species", "atoms_like_it_with_itself": 1, "bond_lengths_ang": {"Si": [2.27, 2.27, 2.3, 2.33], "species Ru": [2.49]}, "height_over_the_clean_face's_outermost_heavy_atom_ang": -0.8, "binding_energy_eV": {"r²SCAN": 103.4, "HSE06": 103.47, "PBEsol": 103.59}, "shifts": [{"from": "the substrate's own line", "eV": {"r²SCAN": -0.59, "HSE06": -0.59, "PBEsol": -0.54}, "initial-state_part_in_r²SCAN_eV": -0.68, "final-state_part_in_r²SCAN_eV": 0.09}], "in_r²SCAN": {"bader_charge_without_and_with_the_hole_e": [0.85, -1.59], "correction_for_the_hole's_images_already_included_eV": 2.27}}], "agreement_of_the_functionals": {"shifts_whose_sign_they_agree_on": 6, "shifts_whose_sign_they_disagree_on": 0, "their_mean_span": "0.36 eV, or 11% of the shifts' mean size"}, "clean_face's_top_atoms'_binding_energies_in_r²SCAN_eV": ["Si bonded to H and 3 Si, 0.0 Å deep: 104.18", "Si bonded to 4 Si, 0.8 Å deep: 104.00"], "structure": {"about": "In Å, with z along the outward normal. The atoms with lines are numbered, and the rest of the species and the slab's nearest atoms follow.", "cell_ang": [[11.531, 0.0, 0.0], [-5.766, 9.986, 0.0], [0.0, 0.0, 21.0]], "atoms": ["Ru1 0.00 0.00 0.00", "O2 -0.15 2.01 -0.84", "O3 -1.95 0.91 0.55", "Si4 -1.66 1.31 -1.10", "Si5 2.84 -0.55 -1.90", "Si6 -1.26 -0.73 -2.02", "H 0.43 -2.51 1.18", "H -1.95 1.63 1.19", "O -0.19 -2.14 0.54", "O 1.67 -1.14 -0.84", "Si 0.94 2.74 -1.90", "Si 0.31 -2.09 -1.11", "Si -3.17 2.74 -2.01", "Si -3.14 -1.81 -1.28", "Si 4.69 -1.77 -1.22", "Si 2.86 1.65 -1.20", "Si -1.25 -0.72 -4.36", "Si 2.60 -0.69 -4.27", "H -3.16 -1.82 0.21", "Si 0.80 4.95 -1.22", "H 4.70 -1.77 0.27", "H 2.91 1.68 0.30", "H -1.16 -5.18 0.24", "H -5.06 1.58 0.24", "H 0.81 4.96 0.27", "Si 0.79 -4.12 -2.01", "Si -5.02 1.56 -1.25", "H -3.08 4.87 0.31", "Si 0.70 2.60 -4.27"]}, "run_times": ["the ground state of a slab in VASP, in PBEsol and then r²SCAN, with its answer to a field (77 atoms): 627 s on 16 vCPUs (AMD EPYC).", "the ground state of a slab in VASP, in PBEsol and then r²SCAN and then HSE06 (77 atoms): 834 s on 16 vCPUs (AMD EPYC).", "a core hole of a slab in VASP, in PBEsol and then r²SCAN, 6 runs (77 atoms): 215 to 360 s each on 16 vCPUs (AMD EPYC, Intel Xeon).", "a core hole of a slab in VASP, in PBEsol and then r²SCAN and then HSE06, 6 runs (77 atoms): 296 to 443 s each on 16 vCPUs (AMD EPYC, Intel Xeon)."]}